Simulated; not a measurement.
{"material": "NbPt₂ on β-Ga₂O₃(100)", "family": "contacts to zinc oxide and gallium oxide", "design": {"semiconductor": "beta-Ga2O3", "face": "(100)", "contact": "NbPt2"}, "name": "NbPt₂ on β-Ga₂O₃(100)", "semiconductor": "beta-Ga2O3", "semiconductor_face": "(100)", "contact": "NbPt2", "contact_structure": "relaxed from COD 1523673", "contact_space_group": "Immm", "spin": "none, so any magnetic order is left out", "terminating_element": null, "segregated_element": null, "method": "Periodic cells of alternating semiconductor and contact, each with two interfaces and its own orientation of the contact, which takes the strain. The learned potential PET-MAD chose each cell's endings and arrangement. The DFT code then relaxed all but the semiconductor's middle in r²SCAN (PAW, 480 eV). A barrier joins r²SCAN's Fermi level to the bulk's HSE06 band edges through the electrostatic potential in that middle. It and the interface energy are means of the cell's two interfaces. The interface energy is against the bulk semiconductor and the strained contact, whose strain energy is the learned potential's, at the chemical potentials given, which are in the middle of any range that is left free, and against the pure element for any added atoms. That with no reservoir has each cell at the potentials that favour it least, of those that the two crystals allow. A relaxation has settled once its forces are under 0.12 eV/Å and the next step promises under 0.03 eV, or once they are under 0.35 eV/Å and two steps have gained under 0.03 eV.", "check_against_measurements": {"summary": "This method failed its comparison with measurements on such contacts. Against published electron barriers of 28 contacts on ZnO and β-Ga₂O₃, it was 0.57 eV off (root mean square), and 0.28 eV too low on average. The difference between two contacts was 0.75 eV off, which is worse than the 0.25 eV of predicting none, as it makes barriers vary with the metal far more than measured ones do. Compounds and interface energies are unchecked. That comparison came before the search was made to favour stoichiometric faces, and a rerun of most of its cases was still worse than predicting none. The calculated gaps of ZnO and β-Ga₂O₃ are only 2.50 and 4.19 eV, against a measured 3.35 (as quoted in Allen's thesis, University of Canterbury, 2008) and 4.88 (as quoted by Mock et al., Physical Review B 96, 245205, 2017), so hole barriers are probably too low. So these values are this method's, and aren't known to be a real contact's.", "properties": {}}, "notes": ["every interface is clean and at 0 K; the search lets the outer 3 to 4 Å of each crystal mix, which for a reactive metal can take up most or all of the contact, as that may be only 11 Å thick", "the search is short and can miss the lowest arrangement, and the barriers have no image lowering or band bending", "the k-mesh is shifted to leave out the zone's centre, so states at a band's very edge aren't sampled; a negative barrier means that the Fermi level lies in the band, and its size is rough", "in choosing the cells, any more or less O than a stoichiometric face has was priced at whichever end of the semiconductor's range of chemical potentials favours it least"], "caution": "Some of these results are doubtful; see the notes after them.", "electron_barrier_eV": 0.6, "hole_barrier_eV": 3.58, "hse06_band_gap_eV": 4.19, "interface_energy_J_per_m2": 1.58, "interface_energy_with_no_reservoir_J_per_m2": 2.29, "values_are": "means over the cells", "cells_without_a_result": 0, "barrier_standard_error_eV": 0.14, "barrier_standard_error_is": "from the difference between a cell's two interfaces", "chemical_potentials_against_the_elements_eV": {"Ga": -2.61, "O": -1.74, "Nb": -1.16, "Pt": -0.58}, "cells": [{"contact_face": "(011)", "contact_strains_percent": [3.4, -3.0], "area_angstrom2": 52.9, "formula": "Ga51Nb18O78Pt32", "electron_barrier_eV": 0.98, "hole_barrier_eV": 3.21, "interface_energy_J_per_m2": 1.41, "rough_electron_barriers_at_the_semiconductors_upper_and_lower_faces_from_the_field_in_its_middle_eV": [0.83, 1.12], "k_mesh": [6, 4, 1], "largest_force_eV_per_angstrom": 0.055, "relaxation_settled": true, "thickest_mixed_layer_angstrom": 2.2, "contact_atoms": 50, "contact_atoms_over_3.6_angstrom_from_the_semiconductors": 29, "structure_from_the_learned_potential": {"lattice_angstrom": [[0.0, 5.808, 0.0], [-9.115, 0.0, 0.0], [-4.529, 0.75, 41.542]], "species": ["Pt", "Pt", "Pt", "Pt", "Pt", "Pt", "Pt", "Pt", "Ga", "Nb", "Nb", "Ga", "O", "Ga", "O", "O", "O", "O", "O", "O", "O", "O", "Ga", "O", "Ga", "Ga", "O", "Ga", "Ga", "Ga", "O", "O", "O", "O", "O", "O", "Ga", "Ga", "Ga", "Ga", "Ga", "Ga", "O", "O", "O", "O", "O", "O", "O", "O", "O", "O", "O", "O", "Ga", "Ga", "Ga", "Ga", "Ga", "Ga", "O", "O", "O", "O", "O", "O", "Ga", "Ga", "Ga", "Ga", "Ga", "Ga", "O", "O", "O", "O", "O", "O", "O", "O", "O", "O", "O", "O", "Ga", "Ga", "Ga", "Ga", "Ga", "Ga", "O", "O", "O", "O", "O", "O", "Ga", "Ga", "Ga", "Ga", "Ga", "Ga", "O", "O", "O", "O", "O", "O", "O", "O", "O", "O", "O", "O", "Ga", "Ga", "Ga", "Ga", "Ga", "Ga", "O", "O", "O", "O", "O", "O", "Ga", "Ga", "Ga", "Ga", "O", "O", "O", "O", "O", "O", "Nb", "O", "Ga", "Nb", "Nb", "Nb", "Ga", "Pt", "Pt", "Pt", "Pt", "Pt", "Pt", "Pt", "Pt", "Nb", "Nb", "Nb", "Nb", "Pt", "Pt", "Pt", "Pt", "Pt", "Pt", "Pt", "Pt", "Nb", "Nb", "Nb", "Nb", "Pt", "Pt", "Pt", "Pt", "Pt", "Pt", "Pt", "Pt", "Nb", "Nb", "Nb", "Nb"], "cartesian_positions_angstrom": [[-4.211, 1.946, -16.632], [-8.776, 3.238, -16.597], [-8.815, 0.371, -16.566], [-4.233, 4.715, -16.522], [-2.153, 3.331, -15.404], [-6.78, 4.702, -15.404], [-6.712, 1.85, -15.348], [-2.131, 0.386, -15.232], [-4.759, 0.581, -14.699], [-0.085, 4.61, -14.189], [-4.603, 3.729, -13.722], [-1.553, 1.618, -13.167], [-4.466, 5.458, -13.133], [-7.604, 1.686, -13.08], [-8.907, 0.199, -13.002], [-0.031, 2.944, -12.98], [-3.105, 2.868, -12.927], [-6.037, 2.982, -12.768], [-1.544, 1.57, -11.195], [-7.581, 1.619, -11.128], [-1.552, 4.199, -10.94], [-7.581, 4.217, -10.887], [-0.003, 3.082, -10.814], [-4.554, 1.687, -10.87], [-3.087, 2.966, -10.778], [-6.023, 3.0, -10.743], [-4.539, 4.242, -10.823], [-1.529, 0.025, -10.068], [-7.595, 0.045, -10.045], [-4.55, 0.082, -9.997], [-0.013, 0.097, -9.045], [-6.1, 0.095, -8.996], [-3.003, 0.092, -8.994], [-0.007, 2.856, -8.917], [-3.008, 2.884, -8.864], [-6.098, 2.889, -8.847], [-4.549, 2.925, -7.846], [-7.616, 2.935, -7.83], [-1.504, 2.932, -7.826], [-0.003, 5.77, -7.05], [-6.08, 5.752, -7.049], [-3.032, 5.752, -7.047], [-4.554, 4.55, -7.011], [-7.615, 4.556, -7.0], [-1.502, 4.551, -6.989], [-4.554, 1.341, -6.88], [-7.613, 1.346, -6.877], [-1.504, 1.344, -6.872], [-3.037, 0.152, -5.06], [0.001, 0.155, -5.052], [-6.077, 0.151, -5.063], [-3.038, 2.77, -4.931], [0.0, 2.77, -4.931], [-6.076, 2.77, -4.931], [-1.519, 1.561, -4.864], [-7.596, 1.561, -4.864], [-4.557, 1.561, -4.864], [-3.038, 4.38, -4.054], [0.0, 4.38, -4.054], [-6.076, 4.38, -4.054], [-1.519, 4.423, -3.02], [-7.596, 4.423, -3.02], [-4.557, 4.423, -3.02], [-1.519, 1.426, -2.931], [-7.596, 1.426, -2.931], [-4.557, 1.426, -2.931], [0.0, 1.469, -1.897], [-6.076, 1.469, -1.897], [-3.038, 1.469, -1.897], [-1.519, 4.288, -1.087], [-7.596, 4.288, -1.087], [-4.557, 4.288, -1.087], [0.0, 3.079, -1.02], [-6.076, 3.079, -1.02], [-3.038, 3.079, -1.02], [0.0, 5.69, -0.913], [-6.076, 5.69, -0.913], [-3.038, 5.69, -0.913], [-1.519, 4.504, 0.913], [-7.596, 4.504, 0.913], [-4.557, 4.504, 0.913], [-1.519, 1.308, 1.02], [-7.596, 1.308, 1.02], [-4.557, 1.308, 1.02], [0.0, 0.099, 1.087], [-6.076, 0.099, 1.087], [-3.038, 0.099, 1.087], [-1.519, 2.918, 1.897], [-7.596, 2.918, 1.897], [-4.557, 2.918, 1.897], [0.0, 2.961, 2.931], [-6.076, 2.961, 2.931], [-3.038, 2.961, 2.931], [0.0, 5.772, 3.02], [-6.076, 5.772, 3.02], [-3.038, 5.772, 3.02], [-7.596, 0.006, 4.054], [-4.557, 0.006, 4.054], [-1.519, 0.006, 4.054], [0.0, 2.826, 4.864], [-6.076, 2.826, 4.864], [-3.038, 2.826, 4.864], [-7.596, 1.616, 4.931], [-4.557, 1.616, 4.931], [-1.519, 1.616, 4.931], [-7.559, 4.237, 5.07], [-4.587, 4.236, 5.063], [-1.525, 4.233, 5.063], [-9.099, 3.049, 6.862], [-3.06, 3.058, 6.873], [-6.076, 3.025, 6.952], [-9.097, 5.639, 6.942], [-3.056, 5.613, 6.999], [-6.078, 5.685, 7.126], [-4.596, 4.441, 7.024], [-7.587, 4.444, 7.051], [-1.49, 4.439, 7.052], [-3.146, 1.45, 7.741], [-8.995, 1.446, 7.784], [-6.103, 1.485, 8.066], [-1.533, 1.449, 8.656], [-7.663, 1.486, 9.028], [-4.559, 4.343, 8.975], [-4.479, 1.568, 9.05], [-7.656, 4.292, 9.019], [-1.433, 4.271, 9.059], [-3.034, 4.281, 9.924], [-6.125, 4.434, 9.972], [-9.033, 4.204, 10.248], [-1.618, 1.348, 10.426], [-5.825, 0.242, 10.83], [-3.002, 0.046, 11.004], [-2.89, 2.734, 11.042], [-0.49, 5.798, 11.164], [-0.372, 2.599, 11.19], [-5.539, 3.145, 11.206], [-4.585, 1.482, 11.306], [-7.603, 4.395, 11.655], [-8.283, 1.225, 11.821], [-1.978, 5.644, 12.951], [-1.921, 2.692, 13.018], [-6.489, 3.908, 13.078], [-6.457, 1.103, 13.522], [-4.471, 5.427, 13.974], [-4.405, 2.53, 14.074], [-9.034, 4.068, 14.217], [-9.034, 1.163, 14.209], [-2.445, 4.079, 15.325], [-2.397, 1.136, 15.36], [-6.948, 5.418, 15.435], [-6.946, 2.628, 15.456], [-0.36, 5.497, 16.602], [-0.368, 2.613, 16.598], [-4.897, 1.12, 16.58], [-4.887, 4.03, 16.589], [-2.861, 5.493, 17.781], [-2.861, 2.591, 17.777], [-7.429, 1.136, 17.802], [-7.425, 4.041, 17.826], [-5.331, 5.489, 18.977], [-5.33, 2.585, 18.975], [-0.781, 1.142, 18.985], [-0.786, 4.044, 18.989], [-7.856, 5.495, 20.189], [-7.854, 2.586, 20.195], [-3.297, 1.135, 20.178], [-3.295, 4.042, 20.187], [-1.255, 5.501, 21.393], [-1.252, 2.584, 21.393], [-5.823, 1.13, 21.39], [-5.81, 4.032, 21.394], [-3.734, 5.501, 22.559], [-3.723, 2.578, 22.553], [-8.285, 1.12, 22.601], [-8.281, 4.044, 22.556], [-6.243, 5.454, 23.795], [-6.238, 2.556, 23.794], [-1.698, 1.154, 23.804], [-1.698, 4.063, 23.744]]}, "structure_relaxed_in_r2scan": {"lattice_angstrom": [[0.0, 5.808, 0.0], [-9.115, 0.0, 0.0], [-4.67, 0.776, 41.424]], "species": ["Pt", "Pt", "Pt", "Pt", "Pt", "Pt", "Pt", "Pt", "Ga", "Nb", "Nb", "Ga", "O", "Ga", "O", "O", "O", "O", "O", "O", "O", "O", "Ga", "O", "Ga", "Ga", "O", "Ga", "Ga", "Ga", "O", "O", "O", "O", "O", "O", "Ga", "Ga", "Ga", "Ga", "Ga", "Ga", "O", "O", "O", "O", "O", "O", "O", "O", "O", "O", "O", "O", "Ga", "Ga", "Ga", "Ga", "Ga", "Ga", "O", "O", "O", "O", "O", "O", "Ga", "Ga", "Ga", "Ga", "Ga", "Ga", "O", "O", "O", "O", "O", "O", "O", "O", "O", "O", "O", "O", "Ga", "Ga", "Ga", "Ga", "Ga", "Ga", "O", "O", "O", "O", "O", "O", "Ga", "Ga", "Ga", "Ga", "Ga", "Ga", "O", "O", "O", "O", "O", "O", "O", "O", "O", "O", "O", "O", "Ga", "Ga", "Ga", "Ga", "Ga", "Ga", "O", "O", "O", "O", "O", "O", "Ga", "Ga", "Ga", "Ga", "O", "O", "O", "O", "O", "O", "Nb", "O", "Ga", "Nb", "Nb", "Nb", "Ga", "Pt", "Pt", "Pt", "Pt", "Pt", "Pt", "Pt", "Pt", "Nb", "Nb", "Nb", "Nb", "Pt", "Pt", "Pt", "Pt", "Pt", "Pt", "Pt", "Pt", "Nb", "Nb", "Nb", "Nb", "Pt", "Pt", "Pt", "Pt", "Pt", "Pt", "Pt", "Pt", "Nb", "Nb", "Nb", "Nb"], "cartesian_positions_angstrom": [[-4.127, 1.937, -16.554], [-8.739, 3.177, -16.556], [-8.76, 0.351, -16.534], [-4.179, 4.66, -16.489], [-2.103, 3.358, -15.35], [-6.76, 4.662, -15.387], [-6.712, 1.814, -15.366], [-2.108, 0.392, -15.242], [-4.791, 0.505, -14.706], [-0.034, 4.664, -14.218], [-4.625, 3.666, -13.736], [-1.551, 1.672, -13.196], [-4.49, 5.38, -13.128], [-7.599, 1.709, -13.072], [-8.845, 0.203, -12.971], [-0.012, 2.955, -12.945], [-3.127, 2.836, -12.875], [-6.046, 2.925, -12.727], [-1.541, 1.57, -11.182], [-7.58, 1.623, -11.082], [-1.551, 4.2, -10.918], [-7.58, 4.217, -10.85], [-0.001, 3.077, -10.835], [-4.558, 1.678, -10.819], [-3.088, 2.958, -10.798], [-6.026, 2.99, -10.739], [-4.544, 4.232, -10.777], [-1.531, 0.03, -10.068], [-7.6, 0.048, -10.03], [-4.554, 0.07, -9.976], [-0.02, 0.097, -9.02], [-6.106, 0.089, -8.968], [-3.0, 0.085, -8.974], [-0.009, 2.87, -8.911], [-3.008, 2.886, -8.859], [-6.1, 2.893, -8.827], [-4.546, 2.926, -7.853], [-7.622, 2.938, -7.833], [-1.505, 2.936, -7.834], [-0.007, 5.769, -7.05], [-6.082, 5.748, -7.045], [-3.032, 5.75, -7.045], [-4.554, 4.547, -6.989], [-7.619, 4.554, -6.974], [-1.505, 4.547, -6.964], [-4.553, 1.339, -6.867], [-7.616, 1.346, -6.864], [-1.506, 1.345, -6.86], [-3.038, 0.159, -5.039], [-0.001, 0.164, -5.028], [-6.079, 0.158, -5.042], [-3.038, 2.77, -4.931], [0.0, 2.77, -4.931], [-6.076, 2.77, -4.931], [-1.519, 1.561, -4.864], [-7.596, 1.561, -4.864], [-4.557, 1.561, -4.864], [-3.038, 4.38, -4.054], [0.0, 4.38, -4.054], [-6.076, 4.38, -4.054], [-1.519, 4.423, -3.02], [-7.596, 4.423, -3.02], [-4.557, 4.423, -3.02], [-1.519, 1.426, -2.931], [-7.596, 1.426, -2.931], [-4.557, 1.426, -2.931], [0.0, 1.469, -1.897], [-6.076, 1.469, -1.897], [-3.038, 1.469, -1.897], [-1.519, 4.288, -1.087], [-7.596, 4.288, -1.087], [-4.557, 4.288, -1.087], [0.0, 3.079, -1.02], [-6.076, 3.079, -1.02], [-3.038, 3.079, -1.02], [0.0, 5.69, -0.913], [-6.076, 5.69, -0.913], [-3.038, 5.69, -0.913], [-1.519, 4.504, 0.913], [-7.596, 4.504, 0.913], [-4.557, 4.504, 0.913], [-1.519, 1.308, 1.02], [-7.596, 1.308, 1.02], [-4.557, 1.308, 1.02], [0.0, 0.099, 1.087], [-6.076, 0.099, 1.087], [-3.038, 0.099, 1.087], [-1.519, 2.918, 1.897], [-7.596, 2.918, 1.897], [-4.557, 2.918, 1.897], [0.0, 2.961, 2.931], [-6.076, 2.961, 2.931], [-3.038, 2.961, 2.931], [0.0, 5.772, 3.02], [-6.076, 5.772, 3.02], [-3.038, 5.772, 3.02], [-7.596, 0.006, 4.054], [-4.557, 0.006, 4.054], [-1.519, 0.006, 4.054], [0.0, 2.826, 4.864], [-6.076, 2.826, 4.864], [-3.038, 2.826, 4.864], [-7.596, 1.616, 4.931], [-4.557, 1.616, 4.931], [-1.519, 1.616, 4.931], [-7.563, 4.227, 5.04], [-4.579, 4.228, 5.038], [-1.52, 4.223, 5.034], [-9.108, 3.048, 6.844], [-3.047, 3.058, 6.853], [-6.071, 3.028, 6.92], [-9.099, 5.632, 6.919], [-3.046, 5.604, 6.97], [-6.071, 5.686, 7.075], [-4.59, 4.436, 7.03], [-7.58, 4.443, 7.045], [-1.488, 4.431, 7.06], [-3.134, 1.441, 7.731], [-8.996, 1.439, 7.769], [-6.084, 1.474, 8.055], [-1.525, 1.438, 8.645], [-7.653, 1.479, 8.989], [-4.57, 4.351, 8.971], [-4.469, 1.571, 8.994], [-7.651, 4.299, 8.973], [-1.442, 4.272, 9.054], [-3.046, 4.262, 9.927], [-6.144, 4.429, 9.999], [-9.017, 4.206, 10.232], [-1.6, 1.329, 10.416], [-5.804, 0.281, 10.777], [-2.979, 0.035, 11.007], [-2.875, 2.702, 11.036], [-0.464, 5.81, 11.167], [-0.376, 2.599, 11.177], [-5.472, 3.161, 11.229], [-4.565, 1.466, 11.361], [-7.545, 4.378, 11.546], [-8.226, 1.244, 11.785], [-1.958, 5.592, 12.981], [-1.907, 2.706, 13.025], [-6.464, 3.886, 13.048], [-6.478, 1.092, 13.554], [-4.482, 5.414, 13.89], [-4.404, 2.533, 14.01], [-9.028, 4.075, 14.188], [-9.027, 1.154, 14.204], [-2.465, 4.08, 15.319], [-2.437, 1.121, 15.342], [-6.946, 5.395, 15.433], [-6.946, 2.648, 15.442], [-0.382, 5.486, 16.59], [-0.386, 2.604, 16.575], [-4.89, 1.132, 16.571], [-4.899, 4.049, 16.592], [-2.874, 5.496, 17.759], [-2.875, 2.586, 17.749], [-7.447, 1.131, 17.759], [-7.457, 4.029, 17.805], [-5.37, 5.487, 18.945], [-5.374, 2.593, 18.938], [-0.817, 1.139, 18.963], [-0.829, 4.04, 18.966], [-7.902, 5.501, 20.142], [-7.894, 2.586, 20.137], [-3.339, 1.134, 20.137], [-3.339, 4.045, 20.13], [-1.312, 5.493, 21.332], [-1.297, 2.58, 21.342], [-5.872, 1.142, 21.344], [-5.866, 4.033, 21.335], [-3.803, 5.497, 22.504], [-3.787, 2.577, 22.49], [-8.368, 1.124, 22.54], [-8.358, 4.048, 22.492], [-6.328, 5.453, 23.687], [-6.334, 2.563, 23.725], [-1.772, 1.139, 23.712], [-1.788, 4.072, 23.679]]}}, {"contact_face": "(001)", "contact_strains_percent": [3.4, 2.1], "area_angstrom2": 70.6, "formula": "Ga64Nb22O96Pt36", "electron_barrier_eV": 0.41, "hole_barrier_eV": 3.77, "interface_energy_J_per_m2": 1.86, "rough_electron_barriers_at_the_semiconductors_upper_and_lower_faces_from_the_field_in_its_middle_eV": [0.35, 0.48], "k_mesh": [6, 2, 1], "largest_force_eV_per_angstrom": 0.24, "relaxation_settled": true, "thickest_mixed_layer_angstrom": 2.0, "contact_atoms": 58, "contact_atoms_over_3.6_angstrom_from_the_semiconductors": 33, "structure_from_the_learned_potential": {"lattice_angstrom": [[0.0, 5.808, 0.0], [-12.153, 0.0, 0.0], [-1.459, -0.012, 38.223]], "species": ["Pt", "Pt", "Pt", "Pt", "Pt", "Pt", "Pt", "Pt", "Pt", "Pt", "Pt", "Pt", "Ga", "Nb", "Nb", "Nb", "Nb", "Nb", "O", "O", "O", "O", "O", "Ga", "O", "Ga", "O", "O", "Ga", "Ga", "Ga", "Ga", "Ga", "O", "O", "O", "O", "O", "O", "O", "O", "Ga", "Ga", "Ga", "Ga", "Ga", "O", "Ga", "Ga", "Ga", "O", "O", "O", "O", "O", "O", "O", "O", "O", "O", "O", "O", "O", "O", "O", "Ga", "Ga", "Ga", "Ga", "Ga", "Ga", "Ga", "Ga", "O", "O", "O", "O", "O", "O", "O", "O", "Ga", "Ga", "Ga", "Ga", "Ga", "Ga", "Ga", "Ga", "O", "O", "O", "O", "O", "O", "O", "O", "O", "O", "O", "O", "O", "O", "O", "O", "Ga", "Ga", "Ga", "Ga", "Ga", "Ga", "Ga", "Ga", "O", "O", "O", "O", "O", "O", "O", "O", "Ga", "Ga", "Ga", "Ga", "Ga", "Ga", "Ga", "Ga", "O", "O", "O", "O", "O", "O", "O", "O", "O", "O", "O", "O", "O", "O", "O", "Ga", "O", "Ga", "Ga", "Ga", "Ga", "Ga", "Ga", "Ga", "O", "O", "O", "O", "O", "O", "O", "O", "Ga", "Ga", "Ga", "Ga", "Ga", "O", "O", "O", "O", "O", "O", "Ga", "Nb", "O", "O", "Nb", "Nb", "Nb", "Nb", "Ga", "Ga", "Pt", "Pt", "Pt", "Pt", "Pt", "Pt", "Pt", "Pt", "Pt", "Pt", "Pt", "Pt", "Nb", "Nb", "Nb", "Nb", "Nb", "Nb", "Pt", "Pt", "Pt", "Pt", "Pt", "Pt", "Pt", "Pt", "Pt", "Pt", "Pt", "Pt", "Nb", "Nb", "Nb", "Nb", "Nb", "Nb"], "cartesian_positions_angstrom": [[-1.423, 1.414, -15.651], [-1.433, 4.29, -15.637], [-5.405, 1.47, -15.559], [-5.41, 4.344, -15.557], [-9.595, 1.465, -15.529], [-9.6, 4.348, -15.52], [-7.497, -0.007, -14.157], [-7.527, 2.899, -14.133], [-3.498, -0.012, -13.991], [-11.486, -0.018, -13.976], [-3.462, 2.935, -13.823], [-11.518, 2.927, -13.795], [-1.414, 1.467, -13.139], [-1.412, 4.498, -13.002], [-5.615, 1.455, -12.817], [-5.624, 4.331, -12.811], [-9.356, 1.396, -12.712], [-9.352, 4.362, -12.692], [-7.611, 1.38, -11.267], [-7.612, 4.417, -11.246], [-1.478, 1.68, -11.069], [-10.525, 1.389, -11.045], [-1.574, 4.412, -11.061], [-3.202, 2.875, -11.008], [-10.534, 4.286, -11.028], [-11.802, 2.802, -10.98], [-4.554, 1.457, -11.012], [-4.586, 4.296, -10.977], [-6.621, 2.896, -10.735], [-7.637, 0.007, -10.016], [-1.513, 0.146, -9.999], [-4.56, -0.021, -9.916], [-10.599, 5.738, -9.905], [-12.096, 2.902, -9.074], [-3.054, 2.909, -9.07], [-0.006, 0.06, -9.001], [-6.128, 0.043, -8.994], [-3.012, 0.086, -8.988], [-9.078, 0.015, -8.931], [-6.177, 2.891, -8.94], [-9.059, 2.879, -8.89], [-1.492, 2.92, -8.005], [-4.567, 2.906, -7.955], [-10.578, 2.894, -7.929], [-7.668, 2.917, -7.766], [-3.022, 5.739, -7.041], [-4.554, 4.532, -7.11], [-12.156, 5.737, -7.027], [-6.083, 5.74, -7.017], [-9.123, 5.712, -6.995], [-1.517, 4.508, -7.082], [-10.661, 4.516, -7.034], [-1.517, 1.362, -6.96], [-4.557, 1.348, -6.947], [-7.576, 4.528, -6.904], [-10.659, 1.325, -6.898], [-7.574, 1.311, -6.843], [-3.032, 0.144, -5.094], [-0.031, 0.148, -5.071], [-9.136, 0.152, -5.049], [-6.028, 0.151, -5.058], [-3.038, 2.77, -4.931], [0.0, 2.77, -4.931], [-9.115, 2.77, -4.931], [-6.076, 2.77, -4.931], [-1.519, 1.561, -4.864], [-10.634, 1.561, -4.864], [-7.596, 1.561, -4.864], [-4.557, 1.561, -4.864], [-3.038, 4.38, -4.054], [0.0, 4.38, -4.054], [-9.115, 4.38, -4.054], [-6.076, 4.38, -4.054], [-1.519, 4.423, -3.02], [-10.634, 4.423, -3.02], [-7.596, 4.423, -3.02], [-4.557, 4.423, -3.02], [-1.519, 1.426, -2.931], [-10.634, 1.426, -2.931], [-7.596, 1.426, -2.931], [-4.557, 1.426, -2.931], [0.0, 1.469, -1.897], [-9.115, 1.469, -1.897], [-6.076, 1.469, -1.897], [-3.038, 1.469, -1.897], [-1.519, 4.288, -1.087], [-10.634, 4.288, -1.087], [-7.596, 4.288, -1.087], [-4.557, 4.288, -1.087], [0.0, 3.079, -1.02], [-9.115, 3.079, -1.02], [-6.076, 3.079, -1.02], [-3.038, 3.079, -1.02], [0.0, 5.69, -0.913], [-9.115, 5.69, -0.913], [-6.076, 5.69, -0.913], [-3.038, 5.69, -0.913], [-1.519, 4.504, 0.913], [-10.634, 4.504, 0.913], [-7.596, 4.504, 0.913], [-4.557, 4.504, 0.913], [-1.519, 1.308, 1.02], [-10.634, 1.308, 1.02], [-7.596, 1.308, 1.02], [-4.557, 1.308, 1.02], [0.0, 0.099, 1.087], [-9.115, 0.099, 1.087], [-6.076, 0.099, 1.087], [-3.038, 0.099, 1.087], [-1.519, 2.918, 1.897], [-10.634, 2.918, 1.897], [-7.596, 2.918, 1.897], [-4.557, 2.918, 1.897], [0.0, 2.961, 2.931], [-9.115, 2.961, 2.931], [-6.076, 2.961, 2.931], [-3.038, 2.961, 2.931], [0.0, 5.772, 3.02], [-9.115, 5.772, 3.02], [-6.076, 5.772, 3.02], [-3.038, 5.772, 3.02], [-10.634, 0.006, 4.054], [-7.596, 0.006, 4.054], [-4.557, 0.006, 4.054], [-1.519, 0.006, 4.054], [0.0, 2.826, 4.864], [-9.115, 2.826, 4.864], [-6.076, 2.826, 4.864], [-3.038, 2.826, 4.864], [-10.634, 1.616, 4.931], [-7.596, 1.616, 4.931], [-4.557, 1.616, 4.931], [-1.519, 1.616, 4.931], [-10.597, 4.24, 5.085], [-7.613, 4.239, 5.097], [-4.609, 4.232, 5.062], [-1.482, 4.23, 5.044], [-3.045, 3.08, 6.83], [-12.138, 3.051, 6.903], [-3.044, 5.637, 6.864], [-6.101, 3.048, 6.953], [-9.089, 3.027, 6.996], [-12.147, 5.658, 7.061], [-6.097, 5.656, 7.086], [-10.625, 4.465, 7.025], [-9.095, 5.684, 7.103], [-1.519, 4.453, 7.002], [-4.562, 4.456, 7.028], [-7.607, 4.445, 7.068], [-2.937, 1.448, 7.681], [-0.055, 1.489, 7.922], [-6.106, 1.472, 7.925], [-9.096, 1.465, 8.028], [-4.456, 1.506, 8.787], [-1.593, 1.476, 8.875], [-10.646, 4.315, 8.957], [-4.497, 4.37, 9.001], [-1.597, 4.316, 8.985], [-10.677, 1.437, 9.047], [-7.592, 4.403, 9.105], [-7.55, 1.491, 9.131], [-0.044, 4.509, 9.869], [-9.163, 4.289, 10.007], [-6.018, 4.418, 10.017], [-3.023, 4.207, 10.1], [-3.999, 1.233, 10.525], [-12.041, 3.021, 10.97], [-9.171, 2.737, 11.032], [-5.665, 0.186, 11.002], [-0.136, 0.108, 11.062], [-6.029, 2.952, 11.133], [-9.517, 5.721, 11.129], [-7.318, 1.56, 11.14], [-10.897, 1.591, 11.146], [-3.384, 2.817, 11.24], [-3.007, 5.658, 11.329], [-1.12, 5.801, 12.858], [-4.812, 2.93, 12.872], [-4.783, 5.751, 12.961], [-8.858, 5.795, 13.015], [-0.898, 2.969, 13.283], [-9.006, 2.993, 13.276], [-11.028, 1.348, 13.873], [-6.897, 1.457, 14.05], [-6.886, 4.387, 14.104], [-11.043, 4.405, 14.124], [-2.878, 1.433, 14.224], [-2.885, 4.336, 14.263], [-0.798, 5.802, 15.659], [-4.943, 5.801, 15.694], [-8.99, 5.787, 15.712], [-4.942, 2.887, 15.678], [-8.991, 2.861, 15.773], [-0.793, 2.862, 15.798], [-2.884, 1.434, 17.084], [-10.976, 1.426, 17.121], [-6.942, 1.435, 17.06], [-2.883, 4.336, 17.091], [-10.979, 4.337, 17.104], [-6.948, 4.335, 17.083], [-4.922, 2.884, 18.452], [-0.849, 2.884, 18.514], [-8.958, 2.886, 18.506], [-4.924, 5.787, 18.459], [-0.846, 5.787, 18.457], [-8.957, 5.785, 18.489], [-2.889, 1.426, 19.849], [-10.98, 1.425, 19.911], [-6.938, 1.43, 19.89], [-2.889, 4.338, 19.844], [-10.983, 4.338, 19.918], [-6.934, 4.335, 19.894], [-0.861, 5.78, 21.265], [-8.957, 5.787, 21.286], [-4.909, 5.781, 21.252], [-0.857, 2.873, 21.273], [-8.965, 2.887, 21.289], [-4.906, 2.872, 21.24]]}, "structure_relaxed_in_r2scan": {"lattice_angstrom": [[0.0, 5.808, 0.0], [-12.153, 0.0, 0.0], [-1.396, 0.025, 38.063]], "species": ["Pt", "Pt", "Pt", "Pt", "Pt", "Pt", "Pt", "Pt", "Pt", "Pt", "Pt", "Pt", "Ga", "Nb", "Nb", "Nb", "Nb", "Nb", "O", "O", "O", "O", "O", "Ga", "O", "Ga", "O", "O", "Ga", "Ga", "Ga", "Ga", "Ga", "O", "O", "O", "O", "O", "O", "O", "O", "Ga", "Ga", "Ga", "Ga", "Ga", "O", "Ga", "Ga", "Ga", "O", "O", "O", "O", "O", "O", "O", "O", "O", "O", "O", "O", "O", "O", "O", "Ga", "Ga", "Ga", "Ga", "Ga", "Ga", "Ga", "Ga", "O", "O", "O", "O", "O", "O", "O", "O", "Ga", "Ga", "Ga", "Ga", "Ga", "Ga", "Ga", "Ga", "O", "O", "O", "O", "O", "O", "O", "O", "O", "O", "O", "O", "O", "O", "O", "O", "Ga", "Ga", "Ga", "Ga", "Ga", "Ga", "Ga", "Ga", "O", "O", "O", "O", "O", "O", "O", "O", "Ga", "Ga", "Ga", "Ga", "Ga", "Ga", "Ga", "Ga", "O", "O", "O", "O", "O", "O", "O", "O", "O", "O", "O", "O", "O", "O", "O", "Ga", "O", "Ga", "Ga", "Ga", "Ga", "Ga", "Ga", "Ga", "O", "O", "O", "O", "O", "O", "O", "O", "Ga", "Ga", "Ga", "Ga", "Ga", "O", "O", "O", "O", "O", "O", "Ga", "Nb", "O", "O", "Nb", "Nb", "Nb", "Nb", "Ga", "Ga", "Pt", "Pt", "Pt", "Pt", "Pt", "Pt", "Pt", "Pt", "Pt", "Pt", "Pt", "Pt", "Nb", "Nb", "Nb", "Nb", "Nb", "Nb", "Pt", "Pt", "Pt", "Pt", "Pt", "Pt", "Pt", "Pt", "Pt", "Pt", "Pt", "Pt", "Nb", "Nb", "Nb", "Nb", "Nb", "Nb"], "cartesian_positions_angstrom": [[-1.443, 1.454, -15.594], [-1.449, 4.298, -15.56], [-5.423, 1.475, -15.506], [-5.414, 4.331, -15.497], [-9.62, 1.455, -15.475], [-9.633, 4.342, -15.452], [-7.518, -0.021, -14.166], [-7.547, 2.896, -14.138], [-3.511, -0.023, -13.968], [-11.505, -0.038, -13.968], [-3.467, 2.926, -13.781], [-11.49, 2.91, -13.768], [-1.423, 1.422, -13.096], [-1.404, 4.444, -12.973], [-5.681, 1.456, -12.803], [-5.669, 4.32, -12.793], [-9.329, 1.404, -12.678], [-9.334, 4.356, -12.661], [-7.59, 1.379, -11.234], [-7.598, 4.402, -11.215], [-1.491, 1.681, -11.046], [-10.516, 1.414, -11.015], [-1.589, 4.437, -11.015], [-3.214, 2.881, -11.051], [-10.525, 4.3, -10.994], [-11.811, 2.823, -11.028], [-4.588, 1.482, -10.96], [-4.623, 4.283, -10.925], [-6.536, 2.891, -10.693], [-7.634, -0.003, -9.995], [-1.519, 0.162, -9.975], [-4.559, -0.013, -9.905], [-10.602, 5.762, -9.898], [-12.1, 2.907, -9.051], [-3.053, 2.913, -9.041], [-0.006, 0.065, -8.968], [-6.127, 0.033, -8.954], [-3.02, 0.09, -8.947], [-9.08, 0.017, -8.902], [-6.17, 2.891, -8.874], [-9.06, 2.884, -8.84], [-1.495, 2.929, -8.009], [-4.549, 2.912, -7.939], [-10.598, 2.907, -7.926], [-7.665, 2.925, -7.738], [-3.02, 5.736, -7.033], [-4.551, 4.525, -7.043], [-12.157, 5.739, -7.026], [-6.081, 5.735, -7.012], [-9.125, 5.713, -6.991], [-1.515, 4.505, -7.037], [-10.662, 4.516, -6.983], [-1.516, 1.368, -6.92], [-4.557, 1.35, -6.902], [-7.58, 4.531, -6.852], [-10.658, 1.33, -6.867], [-7.577, 1.309, -6.812], [-3.03, 0.152, -5.058], [-0.03, 0.156, -5.038], [-9.138, 0.162, -5.015], [-6.033, 0.16, -5.022], [-3.038, 2.77, -4.931], [0.0, 2.77, -4.931], [-9.115, 2.77, -4.931], [-6.076, 2.77, -4.931], [-1.519, 1.561, -4.864], [-10.634, 1.561, -4.864], [-7.596, 1.561, -4.864], [-4.557, 1.561, -4.864], [-3.038, 4.38, -4.054], [0.0, 4.38, -4.054], [-9.115, 4.38, -4.054], [-6.076, 4.38, -4.054], [-1.519, 4.423, -3.02], [-10.634, 4.423, -3.02], [-7.596, 4.423, -3.02], [-4.557, 4.423, -3.02], [-1.519, 1.426, -2.931], [-10.634, 1.426, -2.931], [-7.596, 1.426, -2.931], [-4.557, 1.426, -2.931], [0.0, 1.469, -1.897], [-9.115, 1.469, -1.897], [-6.076, 1.469, -1.897], [-3.038, 1.469, -1.897], [-1.519, 4.288, -1.087], [-10.634, 4.288, -1.087], [-7.596, 4.288, -1.087], [-4.557, 4.288, -1.087], [0.0, 3.079, -1.02], [-9.115, 3.079, -1.02], [-6.076, 3.079, -1.02], [-3.038, 3.079, -1.02], [0.0, 5.69, -0.913], [-9.115, 5.69, -0.913], [-6.076, 5.69, -0.913], [-3.038, 5.69, -0.913], [-1.519, 4.504, 0.913], [-10.634, 4.504, 0.913], [-7.596, 4.504, 0.913], [-4.557, 4.504, 0.913], [-1.519, 1.308, 1.02], [-10.634, 1.308, 1.02], [-7.596, 1.308, 1.02], [-4.557, 1.308, 1.02], [0.0, 0.099, 1.087], [-9.115, 0.099, 1.087], [-6.076, 0.099, 1.087], [-3.038, 0.099, 1.087], [-1.519, 2.918, 1.897], [-10.634, 2.918, 1.897], [-7.596, 2.918, 1.897], [-4.557, 2.918, 1.897], [0.0, 2.961, 2.931], [-9.115, 2.961, 2.931], [-6.076, 2.961, 2.931], [-3.038, 2.961, 2.931], [0.0, 5.772, 3.02], [-9.115, 5.772, 3.02], [-6.076, 5.772, 3.02], [-3.038, 5.772, 3.02], [-10.634, 0.006, 4.054], [-7.596, 0.006, 4.054], [-4.557, 0.006, 4.054], [-1.519, 0.006, 4.054], [0.0, 2.826, 4.864], [-9.115, 2.826, 4.864], [-6.076, 2.826, 4.864], [-3.038, 2.826, 4.864], [-10.634, 1.616, 4.931], [-7.596, 1.616, 4.931], [-4.557, 1.616, 4.931], [-1.519, 1.616, 4.931], [-10.601, 4.229, 5.04], [-7.609, 4.231, 5.062], [-4.604, 4.225, 5.029], [-1.502, 4.221, 5.011], [-3.055, 3.072, 6.814], [-12.139, 3.052, 6.855], [-3.055, 5.656, 6.854], [-6.095, 3.03, 6.917], [-9.104, 3.018, 6.935], [-12.148, 5.663, 6.956], [-6.102, 5.651, 7.033], [-10.644, 4.456, 7.016], [-9.114, 5.667, 7.06], [-1.529, 4.465, 6.999], [-4.562, 4.456, 7.024], [-7.615, 4.435, 7.07], [-2.954, 1.454, 7.736], [-0.033, 1.464, 7.879], [-6.083, 1.45, 7.928], [-9.101, 1.451, 8.0], [-4.46, 1.462, 8.843], [-1.548, 1.496, 8.832], [-10.7, 4.299, 8.934], [-4.533, 4.343, 8.949], [-1.6, 4.352, 8.935], [-10.678, 1.453, 8.998], [-7.641, 4.35, 9.059], [-7.558, 1.464, 9.06], [-0.08, 4.374, 9.91], [-9.211, 4.28, 9.99], [-6.058, 4.322, 9.982], [-3.047, 4.368, 10.048], [-4.107, 1.425, 10.661], [-12.189, 2.948, 11.066], [-9.296, 2.781, 11.063], [-5.742, 0.05, 10.969], [-0.16, 0.065, 11.001], [-5.991, 2.827, 11.045], [-9.597, 5.73, 11.079], [-7.271, 1.406, 11.109], [-10.91, 1.506, 11.137], [-3.299, 2.997, 11.209], [-2.981, 5.781, 11.292], [-1.164, 5.849, 12.785], [-4.751, 2.878, 12.872], [-4.742, 5.861, 12.873], [-8.769, 5.871, 12.971], [-0.8, 3.041, 13.154], [-8.945, 3.062, 13.164], [-10.999, 1.405, 13.824], [-6.878, 1.516, 14.096], [-6.832, 4.42, 14.07], [-10.989, 4.443, 14.075], [-2.801, 1.513, 14.157], [-2.838, 4.377, 14.198], [-0.765, 5.849, 15.558], [-4.861, 5.869, 15.603], [-8.964, 5.833, 15.609], [-4.869, 2.941, 15.625], [-8.972, 2.892, 15.672], [-0.736, 2.889, 15.696], [-2.822, 1.459, 17.004], [-10.939, 1.46, 17.046], [-6.901, 1.469, 16.982], [-2.83, 4.382, 17.006], [-10.941, 4.376, 16.992], [-6.888, 4.388, 16.989], [-4.868, 2.925, 18.398], [-0.802, 2.922, 18.429], [-8.927, 2.924, 18.412], [-4.872, 5.826, 18.382], [-0.796, 5.82, 18.379], [-8.924, 5.835, 18.393], [-2.834, 1.464, 19.738], [-10.948, 1.462, 19.79], [-6.885, 1.472, 19.772], [-2.837, 4.373, 19.739], [-10.946, 4.383, 19.794], [-6.89, 4.377, 19.769], [-0.807, 5.818, 21.178], [-8.915, 5.822, 21.15], [-4.864, 5.828, 21.165], [-0.809, 2.914, 21.155], [-8.928, 2.943, 21.153], [-4.857, 2.916, 21.131]]}}, {"contact_face": "(103)", "contact_strains_percent": [1.5, -2.5], "area_angstrom2": 70.6, "formula": "Ga68Nb21O102Pt41", "electron_barrier_eV": 0.48, "hole_barrier_eV": 3.7, "interface_energy_J_per_m2": 2.22, "rough_electron_barriers_at_the_semiconductors_upper_and_lower_faces_from_the_field_in_its_middle_eV": [0.56, 0.41], "k_mesh": [4, 4, 1], "largest_force_eV_per_angstrom": 0.07, "relaxation_settled": true, "thickest_mixed_layer_angstrom": 0.0, "contact_atoms": 62, "contact_atoms_over_3.6_angstrom_from_the_semiconductors": 44, "structure_from_the_learned_potential": {"lattice_angstrom": [[6.077, 5.808, 0.0], [-6.077, 5.808, 0.0], [-0.839, 0.04, 40.637]], "species": ["Pt", "Pt", "Pt", "Nb", "Nb", "Pt", "Nb", "Pt", "Pt", "Pt", "Pt", "Pt", "Pt", "Pt", "Nb", "Nb", "Pt", "Nb", "O", "O", "O", "Ga", "Ga", "O", "O", "Ga", "O", "O", "O", "Ga", "Ga", "Ga", "Ga", "Ga", "O", "O", "O", "O", "O", "O", "O", "O", "Ga", "Ga", "Ga", "Ga", "Ga", "Ga", "Ga", "O", "Ga", "O", "O", "O", "O", "O", "O", "O", "O", "O", "O", "O", "O", "O", "O", "O", "Ga", "Ga", "Ga", "Ga", "Ga", "Ga", "Ga", "Ga", "O", "O", "O", "O", "O", "O", "O", "O", "Ga", "Ga", "Ga", "Ga", "Ga", "Ga", "Ga", "Ga", "O", "O", "O", "O", "O", "O", "O", "O", "O", "O", "O", "O", "O", "O", "O", "O", "Ga", "Ga", "Ga", "Ga", "Ga", "Ga", "Ga", "Ga", "O", "O", "O", "O", "O", "O", "O", "O", "Ga", "Ga", "Ga", "Ga", "Ga", "Ga", "Ga", "Ga", "O", "O", "O", "O", "O", "O", "O", "O", "O", "O", "O", "O", "O", "O", "O", "O", "Ga", "Ga", "Ga", "Ga", "Ga", "Ga", "Ga", "Ga", "O", "O", "O", "O", "O", "O", "O", "O", "Ga", "Ga", "Ga", "Ga", "Ga", "Ga", "O", "O", "Ga", "Ga", "O", "O", "O", "O", "O", "O", "O", "O", "Ga", "Ga", "O", "O", "Ga", "Ga", "O", "O", "Nb", "Nb", "Pt", "Nb", "Pt", "Pt", "Pt", "Pt", "Pt", "Pt", "Nb", "Pt", "Pt", "Pt", "Pt", "Nb", "Nb", "Pt", "Pt", "Pt", "Nb", "Nb", "Nb", "Pt", "Pt", "Pt", "Pt", "Pt", "Pt", "Nb", "Nb", "Nb", "Pt", "Pt", "Pt", "Pt", "Pt", "Pt", "Nb", "Nb", "Nb", "Pt", "Pt", "Pt"], "cartesian_positions_angstrom": [[-3.227, 4.3, -15.428], [-3.21, 8.143, -15.4], [2.903, 6.247, -15.394], [0.828, 8.145, -15.368], [0.895, 4.322, -15.359], [-1.171, 6.199, -15.32], [-5.281, 6.212, -15.331], [-1.116, 2.372, -15.313], [-1.139, 10.101, -15.263], [0.815, 6.172, -13.448], [2.926, 8.21, -13.418], [-3.314, 6.167, -13.431], [0.846, 2.511, -13.418], [3.005, 4.292, -13.384], [-1.367, 7.995, -13.353], [-1.38, 4.32, -13.296], [0.728, 9.925, -13.334], [4.729, 6.399, -13.163], [-1.15, 1.197, -11.222], [-1.512, 7.504, -11.215], [-1.389, 4.302, -11.208], [2.797, 8.718, -11.027], [0.096, 2.871, -10.925], [1.639, 1.652, -10.936], [1.409, 10.09, -10.923], [2.995, 3.03, -10.793], [1.324, 7.436, -10.882], [-1.535, 9.999, -10.822], [1.515, 4.244, -10.803], [-0.034, 8.799, -10.692], [-1.498, 5.885, -10.171], [-4.527, 5.884, -10.006], [1.488, 5.858, -9.958], [4.6, 5.766, -9.882], [-2.958, 5.834, -9.072], [-3.022, 2.908, -9.082], [-0.084, 5.882, -9.017], [-0.046, 2.857, -9.003], [3.043, 5.946, -8.981], [0.061, 0.056, -8.93], [-3.021, 8.672, -8.873], [-0.031, 8.709, -8.816], [1.476, 2.912, -7.91], [1.572, 8.728, -7.901], [-1.547, 2.921, -7.927], [-1.546, 8.735, -7.77], [-3.018, 5.743, -7.054], [-0.025, 5.734, -7.053], [3.026, 5.766, -7.025], [1.497, 4.546, -7.082], [0.026, 11.55, -7.01], [-4.51, 4.528, -7.032], [-1.529, 4.506, -7.016], [4.55, 4.568, -6.989], [1.532, 7.154, -6.919], [-4.551, 7.15, -6.911], [4.547, 7.172, -6.909], [-1.528, 7.126, -6.869], [-3.044, 5.957, -5.071], [0.004, 0.151, -5.069], [0.011, 5.953, -5.083], [3.03, 5.958, -5.068], [-3.038, 8.578, -4.931], [0.0, 2.77, -4.931], [0.0, 8.578, -4.931], [3.038, 8.578, -4.931], [-1.519, 7.369, -4.864], [1.519, 1.561, -4.864], [1.519, 7.369, -4.864], [-1.519, 1.561, -4.864], [-3.038, 4.38, -4.054], [0.0, 10.188, -4.054], [0.0, 4.38, -4.054], [3.038, 4.38, -4.054], [-1.519, 4.423, -3.02], [-4.557, 4.423, -3.02], [1.519, 4.423, -3.02], [4.557, 4.423, -3.02], [-1.519, 7.234, -2.931], [-4.557, 7.234, -2.931], [1.519, 7.234, -2.931], [4.557, 7.234, -2.931], [0.0, 7.276, -1.897], [-3.038, 7.276, -1.897], [3.038, 7.276, -1.897], [0.0, 1.469, -1.897], [-1.519, 4.288, -1.087], [1.519, 10.096, -1.087], [1.519, 4.288, -1.087], [-1.519, 10.096, -1.087], [0.0, 3.079, -1.02], [-3.038, 3.079, -1.02], [3.038, 3.079, -1.02], [0.0, 8.886, -1.02], [0.0, 5.69, -0.913], [-3.038, 5.69, -0.913], [3.038, 5.69, -0.913], [0.0, 11.498, -0.913], [-1.519, 4.504, 0.913], [-4.557, 4.504, 0.913], [1.519, 4.504, 0.913], [4.557, 4.504, 0.913], [-1.519, 7.116, 1.02], [-4.557, 7.116, 1.02], [1.519, 7.116, 1.02], [4.557, 7.116, 1.02], [0.0, 5.907, 1.087], [-3.038, 5.907, 1.087], [3.038, 5.907, 1.087], [0.0, 0.099, 1.087], [-1.519, 2.918, 1.897], [1.519, 8.726, 1.897], [1.519, 2.918, 1.897], [-1.519, 8.726, 1.897], [0.0, 2.961, 2.931], [-3.038, 2.961, 2.931], [3.038, 2.961, 2.931], [0.0, 8.769, 2.931], [0.0, 5.772, 3.02], [-3.038, 5.772, 3.02], [3.038, 5.772, 3.02], [0.0, 11.58, 3.02], [1.519, 5.814, 4.054], [-1.519, 5.814, 4.054], [4.557, 5.814, 4.054], [-4.557, 5.814, 4.054], [0.0, 2.826, 4.864], [3.038, 8.634, 4.864], [-3.038, 8.634, 4.864], [0.0, 8.634, 4.864], [1.519, 1.616, 4.931], [-1.519, 1.616, 4.931], [-1.519, 7.424, 4.931], [1.519, 7.424, 4.931], [1.517, 4.235, 5.068], [-1.52, 4.234, 5.071], [-1.52, 10.04, 5.067], [1.523, 10.04, 5.067], [3.022, 3.047, 6.875], [-0.0, 3.04, 6.872], [0.003, 8.838, 6.886], [-3.025, 3.032, 6.891], [-0.001, 11.416, 7.002], [0.002, 5.635, 7.007], [-3.026, 5.602, 7.03], [3.024, 5.621, 7.017], [-4.553, 4.409, 7.054], [4.548, 4.418, 7.058], [1.505, 4.425, 7.08], [-1.498, 4.416, 7.087], [-3.042, 7.254, 7.781], [-0.015, 1.441, 7.776], [-0.023, 7.248, 7.835], [3.043, 7.248, 7.816], [-4.574, 7.27, 8.809], [-1.554, 7.343, 8.842], [1.52, 7.362, 8.862], [-1.506, 1.483, 8.85], [-1.534, 10.094, 9.024], [1.543, 10.082, 9.035], [1.48, 4.284, 9.071], [-1.43, 4.253, 9.08], [-0.002, 10.15, 10.022], [-2.981, 4.344, 10.026], [3.012, 4.245, 10.085], [0.055, 4.347, 10.256], [-4.525, 7.115, 10.665], [1.514, 7.092, 10.69], [-0.136, 6.132, 10.77], [3.092, 5.947, 10.832], [-1.617, 7.255, 10.76], [4.599, 7.078, 10.724], [0.055, 0.118, 10.959], [-3.094, 8.422, 10.98], [-3.061, 5.917, 10.989], [3.154, 8.578, 11.082], [-0.06, 2.56, 11.142], [-0.127, 8.727, 11.206], [1.224, 4.414, 12.061], [1.508, 7.318, 12.548], [0.328, 3.103, 13.008], [3.106, 8.548, 12.988], [4.11, 6.948, 13.278], [-1.461, 4.051, 13.204], [0.182, 8.701, 13.131], [1.617, 5.665, 13.337], [-1.412, 7.703, 13.434], [-0.709, 10.305, 13.787], [4.593, 5.816, 14.72], [-1.759, 4.361, 15.072], [1.867, 8.72, 15.095], [-1.987, 8.106, 15.171], [2.184, 4.314, 15.236], [0.128, 2.229, 15.247], [-3.899, 6.143, 15.295], [0.184, 6.358, 15.309], [-2.07, 2.401, 16.986], [4.034, 4.328, 17.17], [2.132, 6.311, 17.104], [-1.96, 6.279, 17.189], [0.008, 0.325, 17.166], [0.037, 8.331, 17.157], [0.056, 4.315, 17.176], [2.009, 2.335, 17.235], [-3.992, 4.362, 17.285], [-4.075, 6.251, 19.212], [1.99, 4.376, 19.167], [2.014, 8.188, 19.146], [-0.005, 6.294, 19.191], [-0.042, 10.126, 19.253], [0.02, 2.385, 19.152], [4.07, 6.299, 19.202], [-1.996, 4.304, 19.205], [-2.03, 8.212, 19.23], [-0.022, 0.462, 21.208], [-0.012, 4.324, 21.188], [-0.019, 8.2, 21.209], [-2.007, 6.256, 21.217], [4.044, 4.341, 21.226], [-1.998, 2.393, 21.226], [2.057, 6.285, 21.253], [-4.02, 4.309, 21.249], [2.046, 2.403, 21.238], [4.058, 6.273, 23.24], [-2.01, 4.324, 23.225], [-2.022, 8.198, 23.234], [-4.039, 6.266, 23.22], [2.066, 4.325, 23.23], [2.034, 8.212, 23.27], [0.048, 6.257, 23.264], [0.011, 10.145, 23.282], [0.042, 2.395, 23.28]]}, "structure_relaxed_in_r2scan": {"lattice_angstrom": [[6.077, 5.808, 0.0], [-6.077, 5.808, 0.0], [-0.779, 0.021, 40.553]], "species": ["Pt", "Pt", "Pt", "Nb", "Nb", "Pt", "Nb", "Pt", "Pt", "Pt", "Pt", "Pt", "Pt", "Pt", "Nb", "Nb", "Pt", "Nb", "O", "O", "O", "Ga", "Ga", "O", "O", "Ga", "O", "O", "O", "Ga", "Ga", "Ga", "Ga", "Ga", "O", "O", "O", "O", "O", "O", "O", "O", "Ga", "Ga", "Ga", "Ga", "Ga", "Ga", "Ga", "O", "Ga", "O", "O", "O", "O", "O", "O", "O", "O", "O", "O", "O", "O", "O", "O", "O", "Ga", "Ga", "Ga", "Ga", "Ga", "Ga", "Ga", "Ga", "O", "O", "O", "O", "O", "O", "O", "O", "Ga", "Ga", "Ga", "Ga", "Ga", "Ga", "Ga", "Ga", "O", "O", "O", "O", "O", "O", "O", "O", "O", "O", "O", "O", "O", "O", "O", "O", "Ga", "Ga", "Ga", "Ga", "Ga", "Ga", "Ga", "Ga", "O", "O", "O", "O", "O", "O", "O", "O", "Ga", "Ga", "Ga", "Ga", "Ga", "Ga", "Ga", "Ga", "O", "O", "O", "O", "O", "O", "O", "O", "O", "O", "O", "O", "O", "O", "O", "O", "Ga", "Ga", "Ga", "Ga", "Ga", "Ga", "Ga", "Ga", "O", "O", "O", "O", "O", "O", "O", "O", "Ga", "Ga", "Ga", "Ga", "Ga", "Ga", "O", "O", "Ga", "Ga", "O", "O", "O", "O", "O", "O", "O", "O", "Ga", "Ga", "O", "O", "Ga", "Ga", "O", "O", "Nb", "Nb", "Pt", "Nb", "Pt", "Pt", "Pt", "Pt", "Pt", "Pt", "Nb", "Pt", "Pt", "Pt", "Pt", "Nb", "Nb", "Pt", "Pt", "Pt", "Nb", "Nb", "Nb", "Pt", "Pt", "Pt", "Pt", "Pt", "Pt", "Nb", "Nb", "Nb", "Pt", "Pt", "Pt", "Pt", "Pt", "Pt", "Nb", "Nb", "Nb", "Pt", "Pt", "Pt"], "cartesian_positions_angstrom": [[-3.233, 4.306, -15.43], [-3.244, 8.16, -15.404], [2.872, 6.269, -15.411], [0.778, 8.165, -15.328], [0.848, 4.34, -15.365], [-1.201, 6.217, -15.31], [-5.312, 6.221, -15.324], [-1.159, 2.377, -15.351], [-1.205, 10.114, -15.31], [0.813, 6.192, -13.427], [2.892, 8.207, -13.433], [-3.329, 6.196, -13.465], [0.828, 2.542, -13.423], [2.942, 4.32, -13.402], [-1.387, 8.079, -13.353], [-1.394, 4.309, -13.288], [0.749, 10.012, -13.377], [4.716, 6.339, -13.216], [-1.077, 1.155, -11.271], [-1.499, 7.497, -11.194], [-1.388, 4.349, -11.187], [2.756, 8.74, -11.058], [0.123, 2.873, -10.967], [1.671, 1.648, -10.871], [1.37, 10.075, -10.842], [3.002, 3.03, -10.775], [1.3, 7.444, -10.826], [-1.522, 9.972, -10.778], [1.531, 4.235, -10.723], [-0.046, 8.783, -10.607], [-1.498, 5.894, -10.134], [-4.54, 5.88, -9.968], [1.493, 5.862, -9.93], [4.604, 5.783, -9.913], [-2.962, 5.834, -9.026], [-3.027, 2.906, -9.053], [-0.081, 5.883, -8.972], [-0.051, 2.851, -8.999], [3.064, 5.944, -8.958], [0.036, 0.054, -8.897], [-3.007, 8.676, -8.828], [-0.036, 8.701, -8.738], [1.47, 2.915, -7.926], [1.584, 8.731, -7.883], [-1.545, 2.919, -7.935], [-1.554, 8.744, -7.723], [-3.015, 5.738, -7.054], [-0.023, 5.723, -7.045], [3.032, 5.764, -7.024], [1.501, 4.538, -7.048], [0.023, 11.552, -7.002], [-4.511, 4.527, -6.987], [-1.525, 4.496, -6.983], [4.549, 4.566, -6.909], [1.54, 7.151, -6.883], [-4.556, 7.155, -6.884], [4.548, 7.174, -6.875], [-1.529, 7.12, -6.831], [-3.046, 5.965, -5.038], [0.008, 0.16, -5.036], [0.012, 5.96, -5.05], [3.028, 5.968, -5.034], [-3.038, 8.578, -4.931], [0.0, 2.77, -4.931], [0.0, 8.578, -4.931], [3.038, 8.578, -4.931], [-1.519, 7.369, -4.864], [1.519, 1.561, -4.864], [1.519, 7.369, -4.864], [-1.519, 1.561, -4.864], [-3.038, 4.38, -4.054], [0.0, 10.188, -4.054], [0.0, 4.38, -4.054], [3.038, 4.38, -4.054], [-1.519, 4.423, -3.02], [-4.557, 4.423, -3.02], [1.519, 4.423, -3.02], [4.557, 4.423, -3.02], [-1.519, 7.234, -2.931], [-4.557, 7.234, -2.931], [1.519, 7.234, -2.931], [4.557, 7.234, -2.931], [0.0, 7.276, -1.897], [-3.038, 7.276, -1.897], [3.038, 7.276, -1.897], [0.0, 1.469, -1.897], [-1.519, 4.288, -1.087], [1.519, 10.096, -1.087], [1.519, 4.288, -1.087], [-1.519, 10.096, -1.087], [0.0, 3.079, -1.02], [-3.038, 3.079, -1.02], [3.038, 3.079, -1.02], [0.0, 8.886, -1.02], [0.0, 5.69, -0.913], [-3.038, 5.69, -0.913], [3.038, 5.69, -0.913], [0.0, 11.498, -0.913], [-1.519, 4.504, 0.913], [-4.557, 4.504, 0.913], [1.519, 4.504, 0.913], [4.557, 4.504, 0.913], [-1.519, 7.116, 1.02], [-4.557, 7.116, 1.02], [1.519, 7.116, 1.02], [4.557, 7.116, 1.02], [0.0, 5.907, 1.087], [-3.038, 5.907, 1.087], [3.038, 5.907, 1.087], [0.0, 0.099, 1.087], [-1.519, 2.918, 1.897], [1.519, 8.726, 1.897], [1.519, 2.918, 1.897], [-1.519, 8.726, 1.897], [0.0, 2.961, 2.931], [-3.038, 2.961, 2.931], [3.038, 2.961, 2.931], [0.0, 8.769, 2.931], [0.0, 5.772, 3.02], [-3.038, 5.772, 3.02], [3.038, 5.772, 3.02], [0.0, 11.58, 3.02], [1.519, 5.814, 4.054], [-1.519, 5.814, 4.054], [4.557, 5.814, 4.054], [-4.557, 5.814, 4.054], [0.0, 2.826, 4.864], [3.038, 8.634, 4.864], [-3.038, 8.634, 4.864], [0.0, 8.634, 4.864], [1.519, 1.616, 4.931], [-1.519, 1.616, 4.931], [-1.519, 7.424, 4.931], [1.519, 7.424, 4.931], [1.516, 4.228, 5.039], [-1.52, 4.225, 5.039], [-1.52, 10.034, 5.039], [1.523, 10.032, 5.039], [3.022, 3.049, 6.853], [-0.002, 3.038, 6.855], [0.002, 8.844, 6.865], [-3.023, 3.032, 6.874], [-0.002, 11.426, 6.967], [0.0, 5.64, 6.969], [-3.022, 5.612, 6.99], [3.029, 5.631, 6.987], [-4.55, 4.417, 7.05], [4.55, 4.422, 7.057], [1.507, 4.432, 7.076], [-1.497, 4.417, 7.088], [-3.044, 7.255, 7.783], [-0.021, 1.441, 7.79], [-0.034, 7.245, 7.832], [3.056, 7.246, 7.83], [-4.573, 7.266, 8.798], [-1.559, 7.347, 8.83], [1.514, 7.369, 8.825], [-1.502, 1.482, 8.86], [-1.534, 10.097, 8.996], [1.55, 10.096, 9.0], [1.483, 4.285, 9.022], [-1.429, 4.268, 9.048], [0.001, 10.148, 9.998], [-2.975, 4.354, 10.01], [3.002, 4.256, 10.07], [0.07, 4.357, 10.237], [-4.53, 7.124, 10.667], [1.503, 7.129, 10.666], [-0.14, 6.151, 10.698], [3.08, 5.967, 10.753], [-1.613, 7.267, 10.791], [4.6, 7.073, 10.784], [0.062, 0.111, 10.923], [-3.09, 8.432, 10.936], [-3.063, 5.929, 10.957], [3.143, 8.592, 11.033], [-0.047, 2.56, 11.091], [-0.093, 8.72, 11.161], [1.244, 4.435, 11.95], [1.528, 7.295, 12.509], [0.366, 3.147, 12.965], [3.13, 8.548, 12.959], [4.191, 6.957, 13.118], [-1.433, 4.039, 13.135], [0.224, 8.691, 13.134], [1.7, 5.642, 13.274], [-1.411, 7.699, 13.323], [-0.744, 10.265, 13.827], [4.56, 5.83, 14.666], [-1.766, 4.366, 15.013], [1.888, 8.626, 15.056], [-1.993, 8.116, 15.074], [2.099, 4.305, 15.192], [0.136, 2.21, 15.165], [-3.902, 6.206, 15.178], [0.149, 6.359, 15.203], [-2.077, 2.389, 16.912], [4.023, 4.333, 17.072], [2.094, 6.317, 17.017], [-1.991, 6.269, 17.106], [-0.004, 0.301, 17.068], [-0.017, 8.303, 17.09], [0.006, 4.307, 17.116], [1.994, 2.329, 17.158], [-4.017, 4.353, 17.153], [-4.108, 6.226, 19.144], [1.978, 4.371, 19.107], [1.992, 8.196, 19.078], [-0.017, 6.286, 19.119], [-0.066, 10.122, 19.164], [0.015, 2.382, 19.08], [4.056, 6.296, 19.1], [-2.027, 4.312, 19.108], [-2.044, 8.196, 19.147], [-0.027, 0.456, 21.128], [-0.023, 4.33, 21.105], [-0.028, 8.197, 21.13], [-2.016, 6.247, 21.131], [4.038, 4.334, 21.152], [-1.995, 2.392, 21.112], [2.063, 6.293, 21.154], [-4.019, 4.296, 21.173], [2.05, 2.395, 21.147], [4.069, 6.279, 23.14], [-2.001, 4.326, 23.138], [-2.012, 8.181, 23.146], [-4.04, 6.269, 23.148], [2.078, 4.326, 23.137], [2.04, 8.206, 23.176], [0.055, 6.26, 23.175], [0.023, 10.132, 23.191], [0.052, 2.393, 23.168]]}}, {"contact_face": "(001)", "contact_strains_percent": [-0.1, -4.9], "area_angstrom2": 52.9, "formula": "Ga50Nb19O78Pt30", "electron_barrier_eV": 0.54, "hole_barrier_eV": 3.64, "interface_energy_J_per_m2": 0.85, "rough_electron_barriers_at_the_semiconductors_upper_and_lower_faces_from_the_field_in_its_middle_eV": [0.01, 1.07], "k_mesh": [4, 4, 1], "largest_force_eV_per_angstrom": 0.065, "relaxation_settled": true, "thickest_mixed_layer_angstrom": 2.3, "contact_atoms": 49, "contact_atoms_over_3.6_angstrom_from_the_semiconductors": 28, "structure_from_the_learned_potential": {"lattice_angstrom": [[3.038, 5.808, 0.0], [-6.077, 5.808, 0.0], [1.108, 1.192, 40.319]], "species": ["Pt", "Pt", "Pt", "Pt", "Pt", "Pt", "Pt", "Pt", "Pt", "Pt", "Ga", "Nb", "Nb", "Nb", "Ga", "Nb", "O", "O", "O", "O", "O", "O", "O", "O", "O", "O", "Ga", "Ga", "O", "Ga", "Ga", "Ga", "Ga", "O", "O", "O", "O", "O", "O", "Ga", "Ga", "Ga", "Ga", "Ga", "Ga", "O", "O", "O", "O", "O", "O", "O", "O", "O", "O", "O", "O", "Ga", "Ga", "Ga", "Ga", "Ga", "Ga", "O", "O", "O", "O", "O", "O", "Ga", "Ga", "Ga", "Ga", "Ga", "Ga", "O", "O", "O", "O", "O", "O", "O", "O", "O", "O", "O", "O", "Ga", "Ga", "Ga", "Ga", "Ga", "Ga", "O", "O", "O", "O", "O", "O", "Ga", "Ga", "Ga", "Ga", "Ga", "Ga", "O", "O", "O", "O", "O", "O", "O", "O", "O", "O", "O", "O", "Ga", "Ga", "Ga", "Ga", "Ga", "Ga", "O", "O", "O", "O", "O", "O", "Ga", "Ga", "Ga", "Ga", "Ga", "O", "O", "O", "O", "Nb", "O", "O", "O", "Nb", "Nb", "Nb", "Nb", "Ga", "Pt", "Pt", "Pt", "Pt", "Pt", "Pt", "Pt", "Pt", "Pt", "Pt", "Nb", "Nb", "Nb", "Nb", "Nb", "Pt", "Pt", "Pt", "Pt", "Pt", "Pt", "Pt", "Pt", "Pt", "Pt", "Nb", "Nb", "Nb", "Nb", "Nb"], "cartesian_positions_angstrom": [[0.56, 6.066, -17.313], [-1.871, 4.896, -17.206], [-3.673, 8.322, -17.135], [-1.256, 9.516, -17.123], [-0.022, 1.412, -17.111], [-3.38, 10.687, -15.659], [-1.593, 7.12, -15.572], [0.283, 3.768, -15.57], [-2.134, 2.704, -15.566], [-3.991, 5.97, -15.363], [0.519, 6.231, -14.78], [-1.472, 9.34, -14.321], [0.025, 1.388, -14.225], [-1.483, 4.407, -13.419], [-2.813, 6.782, -13.259], [1.73, 4.494, -13.128], [-3.002, 8.735, -13.023], [0.09, 5.566, -12.884], [-3.175, 3.474, -12.895], [0.032, 2.965, -12.816], [2.912, 5.928, -12.697], [-1.518, 4.284, -11.168], [1.598, 4.236, -11.01], [-1.543, 7.433, -11.035], [-4.475, 7.435, -10.941], [-1.596, 1.688, -10.923], [-3.091, 2.941, -10.835], [-0.007, 2.766, -10.838], [-1.558, 9.991, -10.815], [-2.989, 8.697, -10.677], [-1.508, 5.832, -10.089], [1.51, 5.879, -10.031], [-4.549, 5.822, -9.998], [-0.016, 5.808, -9.029], [-2.996, 5.841, -9.01], [-0.015, 0.091, -9.0], [0.006, 2.944, -8.929], [-3.037, 2.904, -8.894], [-3.046, 8.699, -8.803], [-1.514, 2.932, -7.864], [-1.495, 8.746, -7.814], [1.49, 2.936, -7.812], [-0.005, 5.751, -7.045], [-3.023, 5.749, -7.047], [-3.044, 11.562, -7.038], [-4.55, 4.561, -6.99], [-1.511, 4.53, -6.977], [1.51, 4.553, -6.975], [1.519, 7.154, -6.897], [-1.504, 7.144, -6.881], [-4.569, 7.149, -6.884], [-3.037, 5.964, -5.061], [-0.004, 0.155, -5.057], [0.003, 5.964, -5.057], [-3.038, 8.578, -4.931], [0.0, 2.77, -4.931], [0.0, 8.578, -4.931], [-1.519, 7.369, -4.864], [-4.557, 7.369, -4.864], [-1.519, 1.561, -4.864], [-3.038, 4.38, -4.054], [-3.038, 10.188, -4.054], [0.0, 4.38, -4.054], [-1.519, 4.423, -3.02], [-4.557, 4.423, -3.02], [1.519, 4.423, -3.02], [-1.519, 7.234, -2.931], [-4.557, 7.234, -2.931], [1.519, 7.234, -2.931], [0.0, 7.276, -1.897], [-3.038, 7.276, -1.897], [0.0, 1.469, -1.897], [-1.519, 4.288, -1.087], [-1.519, 10.096, -1.087], [1.519, 4.288, -1.087], [0.0, 3.079, -1.02], [-3.038, 3.079, -1.02], [-3.038, 8.886, -1.02], [0.0, 5.69, -0.913], [-3.038, 5.69, -0.913], [-3.038, 11.498, -0.913], [-1.519, 4.504, 0.913], [-4.557, 4.504, 0.913], [1.519, 4.504, 0.913], [-1.519, 7.116, 1.02], [-4.557, 7.116, 1.02], [1.519, 7.116, 1.02], [0.0, 5.907, 1.087], [-3.038, 5.907, 1.087], [0.0, 0.099, 1.087], [-1.519, 2.918, 1.897], [-1.519, 8.726, 1.897], [1.519, 2.918, 1.897], [0.0, 2.961, 2.931], [-3.038, 2.961, 2.931], [-3.038, 8.769, 2.931], [0.0, 5.772, 3.02], [-3.038, 5.772, 3.02], [-3.038, 11.58, 3.02], [1.519, 5.814, 4.054], [-1.519, 5.814, 4.054], [-4.557, 5.814, 4.054], [0.0, 2.826, 4.864], [0.0, 8.634, 4.864], [-3.038, 8.634, 4.864], [-4.557, 7.424, 4.931], [-1.519, 1.616, 4.931], [-1.519, 7.424, 4.931], [1.504, 4.232, 5.083], [-1.503, 4.238, 5.078], [-1.521, 10.044, 5.075], [-3.036, 3.041, 6.881], [-3.024, 8.851, 6.88], [-0.021, 3.036, 6.944], [-3.05, 5.657, 6.964], [-3.053, 11.454, 6.994], [0.027, 5.625, 7.093], [-1.538, 4.45, 7.038], [1.544, 4.414, 7.059], [-4.559, 4.442, 7.063], [-3.036, 7.264, 7.801], [0.026, 7.285, 7.85], [-0.076, 1.428, 7.86], [-1.518, 7.314, 8.87], [-4.576, 7.248, 8.836], [-1.617, 4.361, 8.984], [1.481, 7.327, 9.019], [1.653, 4.229, 9.026], [-1.504, 10.111, 9.038], [0.007, 4.231, 9.802], [-3.099, 4.541, 10.157], [-2.946, 10.08, 10.23], [-1.28, 7.108, 10.735], [-4.645, 7.377, 10.677], [0.072, 5.669, 10.93], [-0.019, 0.246, 10.974], [-2.879, 6.194, 10.985], [-0.028, 2.791, 11.017], [1.348, 7.294, 11.189], [-3.402, 8.593, 11.256], [-2.245, 3.44, 11.44], [-4.531, 4.328, 11.68], [-0.581, 8.652, 12.932], [-3.012, 7.294, 12.965], [-5.28, 5.761, 12.987], [-0.933, 3.84, 12.989], [1.416, 4.835, 13.471], [-1.395, 1.476, 14.077], [-0.802, 6.187, 14.222], [1.044, 2.478, 14.34], [-3.13, 4.961, 14.406], [-2.576, 9.499, 14.546], [-1.038, 3.744, 15.87], [-0.404, 8.374, 15.918], [-5.327, 6.086, 15.933], [-2.87, 7.225, 15.975], [1.345, 4.966, 15.994], [-0.76, 6.073, 17.36], [-2.571, 9.559, 17.393], [-1.354, 1.446, 17.368], [-3.189, 4.906, 17.376], [1.083, 2.593, 17.367], [-1.053, 3.76, 18.771], [-2.874, 7.232, 18.801], [1.377, 4.912, 18.803], [-0.448, 8.404, 18.782], [-5.305, 6.076, 18.788], [-0.75, 6.083, 20.279], [-2.576, 9.554, 20.3], [-1.358, 1.438, 20.243], [-3.181, 4.92, 20.297], [1.078, 2.583, 20.299], [-0.466, 8.417, 21.694], [-5.311, 6.061, 21.7], [-1.044, 3.764, 21.687], [-2.884, 7.224, 21.751], [1.384, 4.903, 21.716]]}, "structure_relaxed_in_r2scan": {"lattice_angstrom": [[3.038, 5.808, 0.0], [-6.077, 5.808, 0.0], [1.12, 1.194, 40.306]], "species": ["Pt", "Pt", "Pt", "Pt", "Pt", "Pt", "Pt", "Pt", "Pt", "Pt", "Ga", "Nb", "Nb", "Nb", "Ga", "Nb", "O", "O", "O", "O", "O", "O", "O", "O", "O", "O", "Ga", "Ga", "O", "Ga", "Ga", "Ga", "Ga", "O", "O", "O", "O", "O", "O", "Ga", "Ga", "Ga", "Ga", "Ga", "Ga", "O", "O", "O", "O", "O", "O", "O", "O", "O", "O", "O", "O", "Ga", "Ga", "Ga", "Ga", "Ga", "Ga", "O", "O", "O", "O", "O", "O", "Ga", "Ga", "Ga", "Ga", "Ga", "Ga", "O", "O", "O", "O", "O", "O", "O", "O", "O", "O", "O", "O", "Ga", "Ga", "Ga", "Ga", "Ga", "Ga", "O", "O", "O", "O", "O", "O", "Ga", "Ga", "Ga", "Ga", "Ga", "Ga", "O", "O", "O", "O", "O", "O", "O", "O", "O", "O", "O", "O", "Ga", "Ga", "Ga", "Ga", "Ga", "Ga", "O", "O", "O", "O", "O", "O", "Ga", "Ga", "Ga", "Ga", "Ga", "O", "O", "O", "O", "Nb", "O", "O", "O", "Nb", "Nb", "Nb", "Nb", "Ga", "Pt", "Pt", "Pt", "Pt", "Pt", "Pt", "Pt", "Pt", "Pt", "Pt", "Nb", "Nb", "Nb", "Nb", "Nb", "Pt", "Pt", "Pt", "Pt", "Pt", "Pt", "Pt", "Pt", "Pt", "Pt", "Nb", "Nb", "Nb", "Nb", "Nb"], "cartesian_positions_angstrom": [[0.55, 6.072, -17.288], [-1.886, 4.909, -17.207], [-3.701, 8.365, -17.167], [-1.289, 9.566, -17.111], [-0.057, 1.457, -17.109], [-3.399, 10.71, -15.622], [-1.632, 7.189, -15.622], [0.257, 3.776, -15.569], [-2.165, 2.68, -15.58], [-4.047, 6.029, -15.395], [0.419, 6.227, -14.754], [-1.409, 9.39, -14.335], [-0.004, 1.431, -14.244], [-1.496, 4.365, -13.394], [-2.757, 6.807, -13.352], [1.731, 4.452, -13.153], [-2.983, 8.744, -12.95], [0.096, 5.56, -12.917], [-3.158, 3.441, -12.84], [0.015, 2.959, -12.77], [2.827, 5.972, -12.727], [-1.506, 4.27, -11.093], [1.589, 4.231, -10.998], [-1.526, 7.438, -10.96], [-4.497, 7.447, -10.878], [-1.597, 1.693, -10.862], [-3.093, 2.943, -10.821], [-0.012, 2.782, -10.81], [-1.556, 9.998, -10.78], [-2.988, 8.693, -10.702], [-1.506, 5.831, -10.055], [1.512, 5.864, -10.033], [-4.554, 5.828, -9.983], [-0.004, 5.803, -8.994], [-3.002, 5.839, -8.975], [-0.022, 0.076, -8.97], [0.004, 2.947, -8.885], [-3.037, 2.917, -8.856], [-3.048, 8.712, -8.796], [-1.517, 2.937, -7.846], [-1.504, 8.753, -7.815], [1.498, 2.941, -7.808], [-0.002, 5.748, -7.043], [-3.026, 5.746, -7.041], [-3.046, 11.559, -7.035], [-4.555, 4.557, -6.945], [-1.511, 4.534, -6.935], [1.511, 4.546, -6.928], [1.518, 7.153, -6.866], [-1.509, 7.146, -6.86], [-4.568, 7.147, -6.86], [-3.036, 5.972, -5.029], [-0.002, 0.164, -5.025], [0.002, 5.973, -5.026], [-3.038, 8.578, -4.931], [0.0, 2.77, -4.931], [0.0, 8.578, -4.931], [-1.519, 7.369, -4.864], [-4.557, 7.369, -4.864], [-1.519, 1.561, -4.864], [-3.038, 4.38, -4.054], [-3.038, 10.188, -4.054], [0.0, 4.38, -4.054], [-1.519, 4.423, -3.02], [-4.557, 4.423, -3.02], [1.519, 4.423, -3.02], [-1.519, 7.234, -2.931], [-4.557, 7.234, -2.931], [1.519, 7.234, -2.931], [0.0, 7.276, -1.897], [-3.038, 7.276, -1.897], [0.0, 1.469, -1.897], [-1.519, 4.288, -1.087], [-1.519, 10.096, -1.087], [1.519, 4.288, -1.087], [0.0, 3.079, -1.02], [-3.038, 3.079, -1.02], [-3.038, 8.886, -1.02], [0.0, 5.69, -0.913], [-3.038, 5.69, -0.913], [-3.038, 11.498, -0.913], [-1.519, 4.504, 0.913], [-4.557, 4.504, 0.913], [1.519, 4.504, 0.913], [-1.519, 7.116, 1.02], [-4.557, 7.116, 1.02], [1.519, 7.116, 1.02], [0.0, 5.907, 1.087], [-3.038, 5.907, 1.087], [0.0, 0.099, 1.087], [-1.519, 2.918, 1.897], [-1.519, 8.726, 1.897], [1.519, 2.918, 1.897], [0.0, 2.961, 2.931], [-3.038, 2.961, 2.931], [-3.038, 8.769, 2.931], [0.0, 5.772, 3.02], [-3.038, 5.772, 3.02], [-3.038, 11.58, 3.02], [1.519, 5.814, 4.054], [-1.519, 5.814, 4.054], [-4.557, 5.814, 4.054], [0.0, 2.826, 4.864], [0.0, 8.634, 4.864], [-3.038, 8.634, 4.864], [-4.557, 7.424, 4.931], [-1.519, 1.616, 4.931], [-1.519, 7.424, 4.931], [1.509, 4.225, 5.052], [-1.505, 4.23, 5.049], [-1.522, 10.036, 5.045], [-3.037, 3.046, 6.852], [-3.026, 8.849, 6.855], [-0.018, 3.033, 6.905], [-3.051, 5.653, 6.928], [-3.043, 11.454, 6.962], [0.022, 5.629, 7.029], [-1.536, 4.45, 7.041], [1.544, 4.421, 7.051], [-4.556, 4.44, 7.064], [-3.043, 7.255, 7.792], [0.016, 7.28, 7.827], [-0.073, 1.425, 7.853], [-1.523, 7.305, 8.828], [-4.575, 7.244, 8.818], [-1.604, 4.373, 8.974], [1.474, 7.319, 8.956], [1.647, 4.246, 8.985], [-1.484, 10.114, 9.014], [0.019, 4.229, 9.811], [-3.086, 4.543, 10.164], [-2.936, 10.078, 10.191], [-1.284, 7.152, 10.721], [-4.646, 7.37, 10.672], [0.098, 5.67, 10.936], [-0.031, 0.217, 10.934], [-2.883, 6.218, 10.934], [-0.034, 2.757, 10.944], [1.328, 7.291, 11.173], [-3.422, 8.631, 11.23], [-2.197, 3.474, 11.472], [-4.504, 4.324, 11.668], [-0.536, 8.646, 12.93], [-3.045, 7.352, 12.974], [-5.273, 5.759, 12.942], [-0.972, 3.91, 13.056], [1.406, 4.855, 13.496], [-1.359, 1.473, 14.039], [-0.799, 6.216, 14.247], [1.03, 2.519, 14.347], [-3.156, 5.023, 14.42], [-2.575, 9.531, 14.537], [-1.074, 3.759, 15.864], [-0.439, 8.411, 15.92], [-5.34, 6.125, 15.91], [-2.889, 7.254, 15.971], [1.332, 4.994, 16.0], [-0.784, 6.096, 17.372], [-2.577, 9.591, 17.41], [-1.369, 1.47, 17.381], [-3.208, 4.945, 17.365], [1.073, 2.622, 17.355], [-1.072, 3.788, 18.762], [-2.89, 7.264, 18.81], [1.356, 4.935, 18.8], [-0.461, 8.435, 18.776], [-5.324, 6.105, 18.784], [-0.767, 6.107, 20.268], [-2.593, 9.588, 20.29], [-1.371, 1.467, 20.23], [-3.201, 4.949, 20.305], [1.062, 2.611, 20.298], [-0.477, 8.434, 21.681], [-5.318, 6.097, 21.677], [-1.072, 3.784, 21.673], [-2.892, 7.262, 21.741], [1.367, 4.939, 21.689]]}}], "notes_on_the_results": {"notes": ["in cells 1, 2 and 4 one or more of the contact's atoms have at least four O neighbours, as in their oxide, which the mixed layer's thickness can miss; the barrier is that of this reacted interface", "at electron barriers under 0.31 eV the Fermi level is inside r²SCAN's own conduction band, whose electrons may hold the barrier up", "in 3 of its 4 cells the two crystals have mixed, so the interface isn't abrupt: the barrier there is that of the mixed layer found, and not of the contact's own crystal and face, and the interface energy includes the heat of that reaction, as far as this thin cell and short search let it go", "the search could add or remove atoms at the chemical potentials given, as if from a reservoir, and the interface energy includes what that gained; had the two crystals been their only source, with pure elements left over, the same cells would give 2.29 J/m², or less if those elements reacted in turn", "the valence edge is the highest level on the k-mesh, without spin–orbit coupling, so the gap and the hole barrier may be a little over this method's converged values"]}, "run_times": ["structure search with the learned potential PET-MAD, 5 runs (177 to 232 atoms): 866 to 1,314 s each on 16 vCPUs (AMD EPYC, Intel Xeon).", "r²SCAN relaxation, 4 runs (177 to 232 atoms): 387 to 1,145 s each on 16 vCPUs (Intel Xeon).", "r²SCAN single point (179 atoms): 1,345 s on 16 vCPUs (AMD EPYC).", "r²SCAN single point, 2 runs (177 to 218 atoms): 342 to 412 s each on 16 vCPUs (AMD EPYC).", "r²SCAN single point (232 atoms): 297 s on 60 vCPUs (AMD EPYC)."]}